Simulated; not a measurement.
{"formula": "Nb4Ni5Sn5", "space_group": "I-4", "property": "electric field gradients and quadrupole couplings", "method": {"name": "r²SCAN", "program": "our DFT code", "known_error": "In our tests on 74 crystals, 83 quadrupole couplings of various elements lay typically 10% from the measured ones, and within 25% four times in five, though small ones can be far off."}, "notes": ["The gradients are for atoms at rest. Vzz is the tensor's principal value of largest size. A coupling is the size of eQVzz/h, for the isotope's tabulated quadrupole moment Q (Stone, IAEA, INDC(NDS)-0833, 2021). A site's number counts its element's sites in the structure's order.", "Spin–orbit coupling is left out, which can move the gradients at and beside Sn. In our tests it moved some heavy elements' by next to nothing, and Bi's in Bi₂Se₃ by over half.", "The remaining notes are on the crystal's structure and ground state.", "In an intermetallic compound, boride, carbide or silicide of a transition metal, the gap in r²SCAN can be too wide as well as too narrow."], "caution": "Some of these results are doubtful; see the notes after them.", "structure": {"cell": {"a": 9.359, "c": 5.948}, "sites": [["Nb", "8g", 0.098, 0.1994, 0.2544], ["Ni", "2a", 0, 0, 0], ["Ni", "8g", 0.1073, 0.7132, 0.4772], ["Sn", "2c", 0, 0.5, 0.25], ["Sn", "8g", 0.09, 0.2193, 0.7568]], "relaxed_in": "r²SCAN", "starting_structure": "a calculated one from the Open Quantum Materials Database"}, "values": {"sites": {"Nb": {"Vzz_1e21_V_per_m2": 1.8, "asymmetry": 0.67, "Vzz_axis": "at 89° to its shortest bond (to Ni)", "isotope": "93Nb", "quadrupole_coupling_size_MHz": 13.9, "highest_NQR_line_MHz": 2.23}, "Ni1": {"Vzz_1e21_V_per_m2": -1.4, "asymmetry": 0.0, "isotope": "61Ni", "quadrupole_coupling_size_MHz": 5.49, "highest_NQR_line_MHz": 2.75}, "Ni2": {"Vzz_1e21_V_per_m2": -2.9, "asymmetry": 0.37, "isotope": "61Ni", "quadrupole_coupling_size_MHz": 11.4, "highest_NQR_line_MHz": 5.81}, "Sn1": {"Vzz_1e21_V_per_m2": 19.4, "asymmetry": 0.0}, "Sn2": {"Vzz_1e21_V_per_m2": 11.4, "asymmetry": 0.92}}}, "ground_state": {"method": "r²SCAN", "program": "our DFT code", "energy_above_hull_meV_per_atom": 0, "magnetic_order": "none"}, "notes_on_the_results": {"notes": ["By Löwdin's projections, Nb's d orbitals hold 4.35 electrons, and dxy + dx²−y² − (dxz + dyz)/2 − dz² is +0.06, with z along the axis of Vzz. These counts move charge from anions to cations, so they compare only between sites with like neighbours, and to about 0.03 electron. A positive imbalance makes Vzz more positive, but uneven p orbitals, which aren't counted, often outweigh it.", "The gradient at Ni1 and Ni2 is less sure than the known error says. In our repeats of gradients over 0.3 × 10²¹ V/m² that passed our other checks, our DFT code's and VASP's sizes differed by over a quarter at 17 of 48 sites of Ni and 12 of 44 of Ir, against 4% of all others.", "Where the asymmetry is near 1, Vzz's sign and axis say little."]}, "run_times": {"this_property": ["Our DFT code, r²SCAN single point with electric field gradients (14 atoms, 160 k-points): 45 s on 4 vCPUs (AMD EPYC).", "Our DFT code, r²SCAN single point (14 atoms, 160 k-points): 53 s on 4 vCPUs (AMD EPYC).", "Together these used 6.5 vCPU-minutes."]}}